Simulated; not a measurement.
{"formula": "C9H6O4", "space_group": "P2_1/c", "property": "electric field gradients and quadrupole couplings", "method": {"name": "r²SCAN+rVV10", "program": "dft", "known_error": "In our tests on 74 crystals, 83 quadrupole couplings of various elements lay typically 10% from the measured ones, and within 25% four times in five, though small ones can be far off."}, "notes": ["The gradients are for atoms at rest. Vzz is the tensor's principal value of largest size. A coupling is the size of eQVzz/h, for the isotope's tabulated quadrupole moment Q (Stone, IAEA, INDC(NDS)-0833, 2021). A site's number counts its element's sites in the structure's order.", "Our tests had no ²H. Where water or a CH₃, NH₃ or NH₄ group turns, a measured coupling is an average, and can be far smaller.", "The remaining notes are on the crystal's structure and ground state.", "In a crystal of molecules, the gap in r²SCAN+rVV10 was typically 35 to 45% narrower than by G₀W₀ in our tests."], "caution": "Some of these results are doubtful; see the notes after them.", "structure": {"cell": {"a": 6.722, "b": 12.223, "c": 9.068, "beta": 111.35}, "sites": [["C", "4e", -0.0149, 0.1469, 0.1045], ["C", "4e", 0.1112, 0.0313, 0.3093], ["C", "4e", 0.1587, 0.5586, 0.9057], ["C", "4e", 0.1874, 0.1361, 0.363], ["C", "4e", 0.2852, 0.5361, 0.0635], ["C", "4e", 0.313, 0.1586, 0.5181], ["C", "4e", 0.3597, 0.612, 0.1957], ["C", "4e", 0.3586, 0.0678, 0.6183], ["C", "4e", 0.4838, 0.0598, 0.7917], ["H", "4e", 0.0454, 0.1539, 0.0083], ["H", "4e", 0.1025, 0.6397, 0.8629], ["H", "4e", 0.1779, 0.6779, 0.4293], ["H", "4e", 0.3754, 0.2392, 0.5592], ["H", "4e", 0.3505, 0.5855, 0.6755], ["H", "4e", 0.412, 0.1046, 0.8641], ["O", "4e", -0.0081, 0.0347, 0.1517], ["O", "4e", 0.1222, 0.2073, 0.2399], ["O", "4e", 0.3278, 0.7094, 0.2012], ["O", "4e", 0.4809, 0.5555, 0.328]], "relaxed_in": "r²SCAN+rVV10", "starting_structure": "a measured one from the Crystallography Open Database"}, "values": {"sites": {"C1": {"Vzz_1e21_V_per_m2": -4.92, "asymmetry": 0.99}, "C2": {"Vzz_1e21_V_per_m2": -3.27, "asymmetry": 0.63}, "C3": {"Vzz_1e21_V_per_m2": 1.93, "asymmetry": 0.26}, "C4": {"Vzz_1e21_V_per_m2": -3.51, "asymmetry": 0.35}, "C5": {"Vzz_1e21_V_per_m2": 1.41, "asymmetry": 0.77}, "C6": {"Vzz_1e21_V_per_m2": 1.7, "asymmetry": 0.49}, "C7": {"Vzz_1e21_V_per_m2": -3.57, "asymmetry": 0.7}, "C8": {"Vzz_1e21_V_per_m2": 2.63, "asymmetry": 0.39}, "C9": {"Vzz_1e21_V_per_m2": 4.6, "asymmetry": 0.17}, "H1": {"Vzz_1e21_V_per_m2": 2.64, "asymmetry": 0.06, "isotope": "2H", "quadrupole_coupling_size_MHz": 0.182, "highest_NQR_line_MHz": 0.139}, "H2": {"Vzz_1e21_V_per_m2": 2.9, "asymmetry": 0.07, "isotope": "2H", "quadrupole_coupling_size_MHz": 0.201, "highest_NQR_line_MHz": 0.154}, "H3": {"Vzz_1e21_V_per_m2": 2.56, "asymmetry": 0.08, "isotope": "2H", "quadrupole_coupling_size_MHz": 0.177, "highest_NQR_line_MHz": 0.136}, "H4": {"Vzz_1e21_V_per_m2": 2.86, "asymmetry": 0.06, "isotope": "2H", "quadrupole_coupling_size_MHz": 0.197, "highest_NQR_line_MHz": 0.151}, "H5": {"Vzz_1e21_V_per_m2": 2.75, "asymmetry": 0.05, "isotope": "2H", "quadrupole_coupling_size_MHz": 0.19, "highest_NQR_line_MHz": 0.145}, "H6": {"Vzz_1e21_V_per_m2": 2.7, "asymmetry": 0.06, "isotope": "2H", "quadrupole_coupling_size_MHz": 0.187, "highest_NQR_line_MHz": 0.143}, "O1": {"Vzz_1e21_V_per_m2": 17.0, "asymmetry": 0.93, "Vzz_axis": "at 38° to its shortest bond (to C)", "isotope": "17O", "quadrupole_coupling_size_MHz": 10.5, "highest_NQR_line_MHz": 2.82}, "O2": {"Vzz_1e21_V_per_m2": 16.8, "asymmetry": 0.87, "Vzz_axis": "at 38° to its shortest bond (to C)", "isotope": "17O", "quadrupole_coupling_size_MHz": 10.4, "highest_NQR_line_MHz": 2.8}, "O3": {"Vzz_1e21_V_per_m2": -13.7, "asymmetry": 0.18, "Vzz_axis": "at 89° to its shortest bond (to C)", "isotope": "17O", "quadrupole_coupling_size_MHz": 8.48, "highest_NQR_line_MHz": 2.53}, "O4": {"Vzz_1e21_V_per_m2": 15.1, "asymmetry": 0.57, "Vzz_axis": "at 38° to its shortest bond (to C)", "isotope": "17O", "quadrupole_coupling_size_MHz": 9.33, "highest_NQR_line_MHz": 2.65}}}, "ground_state": {"method": "r²SCAN+rVV10", "program": "dft", "energy_above_hull_meV_per_atom": 270, "magnetic_order": "none"}, "notes_on_the_results": {"notes": ["By Löwdin's projections, O1's p orbital along the axis of Vzz holds 1.25 electrons, and the two across it 1.72 each on average; O2's p orbital along the axis of Vzz holds 1.26 electrons, and the two across it 1.72 each on average; O4's p orbital along the axis of Vzz holds 1.27 electrons, and the two across it 1.71 each on average. These counts move charge from anions to cations, so they compare only between sites with like neighbours, and to about 0.03 electron. In our tests such counts followed large changes of a gradient, but not always those of about 10%.", "Where the asymmetry is near 1, Vzz's sign and axis say little.", "The remaining notes are on the crystal's structure and ground state.", "Its volume ends 8% smaller than in the measured structure from which it began. The calculation leaves out thermal and zero-point expansion."]}, "run_times": {"this_property": ["r²SCAN+rVV10 single point with electric field gradients (76 atoms, 60 k-points): 47 s on 16 vCPUs (Intel Xeon).", "r²SCAN+rVV10 single point (76 atoms, 60 k-points): 63 s on 16 vCPUs (Intel Xeon).", "Together these used 29 vCPU-minutes."]}}